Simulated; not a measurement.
{"formula": "YAgS2", "space_group": "P-42_1m", "property": "band gap under pressure", "method": {"name": "r²SCAN, from cells of slightly less and more volume with the shape and atoms relaxed, at 0 K", "program": "dft", "known_error": "In our tests of r²SCAN on nine mostly stiff crystals without moments, the gap's dE/d ln V was on average 1.0 eV from the measured one and its dE/dP 7 meV per GPa, though a soft crystal's error per GPa can be many times that."}, "notes": ["The remaining notes are on the crystal's structure and ground state.", "r²SCAN puts Cu's and Ag's filled d levels too high, so such a compound's gap is typically 0.6 to 1.1 eV too narrow, and can close."], "caution": "Some of these results are doubtful; see the notes after them.", "values": {"gap_slope_with_pressure_meV_per_GPa": -8.4, "gap_slope_with_log_volume_eV": 0.59, "least_direct_gap_slope_with_log_volume_eV": 0.59, "hydrostatic_bulk_modulus_GPa": 70.6}, "structure": {"cell": {"a": 6.545, "c": 4.093}, "sites": [["Ag", "2a", 0, 0, 0], ["Y", "2c", 0, 0.5, 0.2335], ["S", "4e", 0.2004, 0.7004, 0.7352]], "relaxed_in": "r²SCAN", "starting_structure": "a calculated one from the Open Quantum Materials Database"}, "ground_state": {"method": "r²SCAN", "program": "dft", "energy_above_hull_meV_per_atom": 0, "band_gap_eV": 1.63, "magnetic_order": "none"}, "notes_on_the_results": {"notes": ["With 2% less and more volume (steps of 0.02 in ln V), and the shape and atoms relaxed, the pressure changes by +1.46 and −1.36 GPa, which is a bulk modulus of 70.6 GPa. Each 1% of volume changes a by 0.30% and c by 0.41%.", "The r²SCAN gap changes by −14 meV when squeezed and by +10 meV when stretched, so dE/d ln V is 0.59 eV and dE/dP is −8.4 meV per GPa.", "The gap stays direct, so the least direct gap has nearly the same slope.", "A slope of under 1 eV in the volume is within the method's error, so even its sign is unsure."]}, "run_times": {"this_property": ["r²SCAN relaxation in a fixed cell, 5 runs (8 atoms, 216 k-points): from 15 s (1 step) to 27 s (4 steps) on 4 vCPUs (AMD EPYC), summing to 1.8 min.", "r²SCAN single point with band energies, 3 runs (8 atoms, 48 k-points, bands at 58 k-points): 11 to 13 s each on 4 vCPUs (AMD EPYC), summing to 36 s.", "Together these used 9.7 vCPU-minutes."]}}